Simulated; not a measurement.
{"formula": "P2Se5", "space_group": "P2_1/c", "property": "relaxed structure and ground state", "method": {"name": "LAK", "program": "VASP 6.6.1", "in_general": "The crystal is relaxed with density functional theory in VASP, a plane-wave PAW code, using LAK, a meta-GGA functional, with spin. DFT starts from a learned potential's guess (PET-MAD or PET-OMat) where that lies near the starting structure, and from the starting structure too where the guess goes far. A few collinear magnetic orders are tried wherever a moment survives, and the relaxation keeps the starting symmetry unless such an order lowers it. All this is at 0 K, for perfectly ordered crystals, without zero-point energy, spin–orbit coupling, a Hubbard U or long-range dispersion forces. VASP gives the energies, forces and stresses, and our own optimiser moves the atoms and the cell, with the stress corrected for the finite cutoff."}, "structure": {"cell": {"a": 7.11, "b": 21.283, "c": 6.111, "beta": 114.42}, "sites": [["P", "4e", 0.2179, 0.0493, 0.2967], ["P", "4e", 0.2269, 0.1668, 0.6719], ["Se", "4e", 0.0551, 0.6901, 0.1658], ["Se", "4e", 0.0657, 0.6044, 0.4321], ["Se", "4e", 0.2259, 0.0602, 0.6686], ["Se", "4e", 0.4962, 0.6888, 0.9049], ["Se", "4e", 0.4997, 0.6034, 0.1701]], "relaxed_in": "LAK", "starting_structure": "a measured one from the Crystallography Open Database", "before_relaxation": {"space_group": "P2_1/c", "cell": {"a": 6.944, "b": 20.42, "c": 5.836, "beta": 114.15}, "sites": [["P", "4e", 0.2165, 0.0462, 0.2966], ["P", "4e", 0.2263, 0.1668, 0.6957], ["Se", "4e", 0.0584, 0.6918, 0.1571], ["Se", "4e", 0.0705, 0.6048, 0.4359], ["Se", "4e", 0.2267, 0.0569, 0.6822], ["Se", "4e", 0.495, 0.6908, 0.8925], ["Se", "4e", 0.4959, 0.6034, 0.1653]]}}, "values": {"volume_Å3_per_atom": 30.07, "density_g_per_cm3": 3.6, "formation_energy_eV_per_atom": -0.027, "band_gap_eV": 1.76, "least_direct_gap_eV": 1.76, "magnetic_order": "none"}, "measured": ["Measured at 295 K: a = 6.944 Å, b = 20.420 Å, c = 5.836 Å and β = 114.15° (Blachnik et al., Acta Crystallographica C, 1994; COD 2009739). The relaxed volume is 11.5% larger. In the measured cell, the relaxed fractional coordinates put every atom within 0.15 Å of its measured place."], "notes_on_the_results": {"notes": ["Relaxed P₂Se₅: space group P2_1/c, 28 atoms in the primitive cell, 30.07 Å³ per atom, 3.60 g/cm³", "Neighbours: P1 and P2 have 3 Se at 2.25 to 2.27 Å. Se1, Se2, Se4 and Se5 have 1 P at 2.25 to 2.26 Å and 1 Se at 2.43 Å (P–Se–Se 102 to 103°). Se3 has 2 P at 2.26 and 2.27 Å (96° apart).", "The strongest bonds, judged by their lengths, form separate P₂Se₅ groups, and the shortest contact between those is Se–Se at 3.65 Å.", "Formation energy: −0.027 eV per atom, from black P (space group Cmce; measured enthalpies usually start from red P or else from white P, which lies higher) and trigonal Se (space group P3_121).", "Magnetism: no moments survive from a start with parallel spins.", "Band gap (LAK): 1.76 eV, direct, at a point near k = (0.08, 0, −0.44). The conduction bands are as low at a point near k = (0.33, 0, −0.03), to within 0.01 eV. Here k is in the reciprocal axes of the conventional cell."]}, "run_times": {"this_calculation": ["VASP, LAK single point (28 atoms, 9 k-points, spin-polarised, light settings): 9.3 min on 4 vCPUs (AMD EPYC).", "The learned potential PET-OMat, finite-difference Hessian to precondition DFT's relaxation, 2 runs (28 atoms): 10 to 11 s each on 4 vCPUs (AMD EPYC).", "VASP, LAK relaxation, 2 runs (28 atoms): 15 min (24 k-points, 3 steps) and 18 min (9 k-points, 7 steps) on 16 vCPUs (AMD EPYC).", "VASP, LAK single point with band energies (28 atoms, 12 k-points, bands at 109 k-points): 30 min on 16 vCPUs (AMD EPYC).", "Together these used 17 vCPU-hours."]}}